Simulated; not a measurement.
{"formula": "Ra4CaCl10", "space_group": "I4/m", "property": "electric field gradients and quadrupole couplings", "method": {"name": "r²SCAN+rVV10", "program": "dft", "known_error": "In our tests on 74 crystals, 83 quadrupole couplings of various elements lay typically 10% from the measured ones, and within 25% four times in five, though small ones can be far off."}, "notes": ["The gradients are for atoms at rest. Vzz is the tensor's principal value of largest size. A coupling is the size of eQVzz/h, for the isotope's tabulated quadrupole moment Q (Stone, IAEA, INDC(NDS)-0833, 2021). A site's number counts its element's sites in the structure's order.", "We haven't compared a gradient at Ra with measurement, so the known error doesn't cover it.", "The values leave out spin–orbit coupling.", "The remaining notes are on the crystal's structure and ground state.", "Nearly all the compounds of Ra from which the hull is built are copies of like elements' compounds, so a missing competing phase is likelier than usual.", "The gap of a halide in r²SCAN+rVV10 is typically 25 to 35% too narrow, by our tests."], "values": {"sites": {"Ra": {"Vzz_1e21_V_per_m2": 4.09, "asymmetry": 0.7}, "Ca": {"Vzz_1e21_V_per_m2": 0.018, "asymmetry": 0.0, "isotope": "43Ca", "quadrupole_coupling_size_MHz": 0.017, "highest_NQR_line_MHz": 0.004}, "Cl1": {"Vzz_1e21_V_per_m2": -0.4, "asymmetry": 0.0, "Vzz_axis": "along c", "isotope": "35Cl", "quadrupole_coupling_size_MHz": 0.782, "highest_NQR_line_MHz": 0.391}, "Cl2": {"Vzz_1e21_V_per_m2": 2.04, "asymmetry": 0.24, "Vzz_axis": "towards a neighbouring Ca", "isotope": "35Cl", "quadrupole_coupling_size_MHz": 4.04, "highest_NQR_line_MHz": 2.04}}}, "structure": {"cell": {"a": 11.563, "c": 7.337}, "sites": [["Ra", "8h", 0.204, 0.3986, 0], ["Ca", "2a", 0, 0, 0], ["Cl", "4d", 0, 0.5, 0.25], ["Cl", "16i", 0.0945, 0.1887, 0.2342]], "relaxed_in": "r²SCAN+rVV10", "starting_structure": "a guess, made by putting other elements into another crystal's structure, with its cell estimated from like compounds, by learned potentials and a fit to DFT's volumes"}, "ground_state": {"method": "r²SCAN+rVV10", "program": "dft", "energy_above_hull_meV_per_atom": 44, "magnetic_order": "none"}, "notes_on_the_results": {"notes": ["By Löwdin's projections, Cl1's p orbital along the axis of Vzz holds 1.83 electrons, and the two across it 1.83 each on average; Cl2's p orbital along the axis of Vzz holds 1.83 electrons, and the two across it 1.84 each on average. These counts move charge from anions to cations, so they compare only between sites with like neighbours, and to about 0.03 electron. In our tests an imbalance of under 0.2 electron followed the gradient poorly."]}, "run_times": {"this_property": ["r²SCAN+rVV10 single point with electric field gradients (15 atoms, 96 k-points): 9 s on 16 vCPUs (AMD EPYC).", "r²SCAN+rVV10 single point (15 atoms, 96 k-points): 13 s on 16 vCPUs (AMD EPYC).", "Together these used 5.9 vCPU-minutes."]}}